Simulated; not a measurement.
{"formula": "Li3VO4", "space_group": "Pmn2_1", "property": "large polarons", "method": {"name": "r²SCAN, by Fröhlich's model and Feynman's solution of it, from the band masses, the Born charges and the vibrations at Γ", "program": "dft", "known_error": "In our tests on six simple semiconductors and halides, the electrons' coupling lay within 20% of the value that follows from measurements in five (listed by Devreese, arXiv:cond-mat/0004497) and was half of it in CuCl (whose measured phonon we took from memory), and holes, edges of d or f bands and compounds of Pb, Bi or Po weren't tested."}, "notes": ["Masses are in electron masses, at the polar phonons' energy from each band edge, and α is the Fröhlich coupling. The model leaves out short-range forces, which can trap a carrier whatever its α.", "Here k is in the reciprocal vectors of the cell that is given.", "The remaining notes are on the crystal's structure and ground state.", "In a chromate or an alkali metal's vanadate, the gap in r²SCAN can be too wide, as four were by 15 to 23% in our tests."], "structure": {"cell": {"a": 6.286, "b": 5.413, "c": 4.923}, "sites": [["Li", "2a", 0, 0.1675, 0], ["Li", "4b", 0.2475, 0.3322, 0.4996], ["V", "2a", 0, 0.8303, 0.4907], ["O", "2a", 0, 0.1313, 0.5988], ["O", "2a", 0, 0.8274, 0.1436], ["O", "4b", 0.2247, 0.6802, 0.6005]], "relaxed_in": "r²SCAN", "starting_structure": "a measured one from the Crystallography Open Database"}, "values": {"electron_frohlich_coupling": 7.79, "electron_polaron_binding_meV": null, "electron_polaron_mass_m_e": null, "hole_frohlich_coupling": null, "hole_polaron_binding_meV": null, "hole_polaron_mass_m_e": null, "mean_longitudinal_polar_phonon_meV": 88}, "ground_state": {"method": "r²SCAN", "program": "dft", "energy_above_hull_meV_per_atom": 0, "magnetic_order": "none"}, "notes_on_the_results": {"notes": ["ε∞ is 3.06 and ε₀ is 6.51, and 1/ε∞ − 1/ε₀, as a mean over directions, is 0.173. The longitudinal polar modes that screen most lie between 66 and 116 meV.", "Electrons, at the zone-boundary point k = (0.5, 0, 0.5): the conductivity mass is 12, and α uses ⟨√m⟩² = 13, over 2 bands. Summed over the polar modes, α is 7.79, and with a mean phonon of 88 meV the length √(ħ/2mω) is 1.8 Å. The polaron is bound by 824 meV, and its mass is 810. With the band's anisotropy, the coupling is taken to add to the polaron's mass as α = 9.07 would in a round band. The bands' mixing, which is left out, would make the polaron heavier. By direction and band, the masses run from about 5.8 to 52 or more, so one mass stands for them only roughly. The polaron's binding and mass count as no value, since so strongly coupled a carrier may well trap itself and hop, which a large polaron's model doesn't describe.", "Holes, at the zone-boundary point k = (0, 0.5, 0): the conductivity mass is 3.3, and α uses ⟨√m⟩² = 3.4. Summed over the polar modes, α is 4.01, and with a mean phonon of 88 meV the length √(ħ/2mω) is 3.6 Å. The polaron is bound by 374 meV, and its mass is 8.7. So heavy a carrier, with so short a length, may really be a small polaron, which this model doesn't describe. None of these numbers for the holes counts as a value, since in r²SCAN another valley at a point near k = (0, 0, 0.36), or a flat stretch of the band, lies within 0.05 eV of their edge, and the model leaves that out."]}, "run_times": {"this_property": ["r²SCAN DFPT Γ-point phonons, permittivity and Born charges with their ground state (16 atoms, 72 k-points, further k-points of its own for the field's response): 19 s on 16 vCPUs (AMD EPYC).", "r²SCAN single point with band energies, 5 runs (16 atoms, 72 k-points): from 8 s (bands at 7 k-points) to 16 s (bands at 56 k-points) on 4 vCPUs (AMD EPYC), summing to 65 s.", "Together these used 9.4 vCPU-minutes."]}}